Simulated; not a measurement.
{"subject": "A step of wet etching: the Si–H bond of Si(SiH₃)F₂–H, attacked in water by HF with H₃O⁺, with 3 further water molecules", "context": "The cluster is a free molecule that stands for one site of silicon, with no lattice to hold it. The etchant is met in acidified HF. Clusters and etchants are crossed systematically, so this needn't be a workable etch, and one step's rate isn't a film's etch rate.", "cluster_smiles": "F[Si:1](F)([SiH3])[H:2]", "etchant_smiles": "[FH:3].[OH3+]", "numbered_atoms": "1 is the centre, 2 leaves it, and 3 or an atom like it attacks. Protons on N, O, S and halogens are free to move, so the names are of the starting forms.", "total_charge": 1, "method": {"search": "A learned potential (OrbMol-v2), with a correction for the solvent that we fitted to DFT, searched at random for the complexes, intermediates and saddles, with protons passing directly or by way of the other molecules. It kept only paths on which the named etchant breaks the named bond, though a water may bind the centre too, and which leave the cluster's other bonds whole. So an attack by another of the molecules, on another bond or on a capping group may be faster. Most of that search ran on a quicker network that we taught to copy the potential, which then refined the lowest. All structures are closed shells, so no path by way of radicals, or of the solid's own electrons and holes, was searched.", "structures_and_vibrations": "B3LYP-D4 in PySCF, in a C-PCM continuum of water with SMD's radii (but at least 2 Å for metals), then converged the lowest candidates, followed each saddle downhill to both its ends by relaxations in short steps, and gave the vibrations, by differences of its forces. Its basis is def2-SVP on H to F, and def2-TZVP on heavier atoms without the main groups' f functions, with diffuse functions on N, chalcogens and halogens. Every structure, vibration and energy here is from DFT or beyond. ", "energies": "Final energies are single points by PySCF, in the def2-TZVPD basis with density fitting, in SMD's continuum of water at 25 °C, with SMD18's radii for Br and I and at least 2 Å for each metal. Elements past Kr have def2's scalar-relativistic core potentials, and there is no other relativity, no spin–orbit coupling and no counterpoise correction. The second continuum is C-PCM, with 1.2 times the van der Waals radii (1.32 Å for H, and at least 2.4 Å for metals) and no surface tensions. The values in a vacuum are on the same structures. There most ions with two or more negative charges don't bind their last electrons, which only the basis holds in. CCSD(T) is a composite estimate of its basis limit in a vacuum, with ωB97M-V's solvation energy added: Hartree–Fock in quadruple zeta, MP2's correlation extrapolated from triple and quadruple zeta (both by PySCF), and Psi4's DLPNO-CCSD(T) less its local MP2 in triple zeta, with its normal cut-offs, but for a tight one on pairs and looser ones on triples. The bases are jun-cc-pV(n+d)Z for H, B to F and Al to Cl, cc-pwCVnZ for the d block, and aug-cc-pwCVnZ less its highest diffuse shell for the heavier p block, with core potentials from Cu on. The d block's outer cores and the heavier p block's d shells are correlated, and other cores are frozen. On 14 small reactions of ours, the local approximation was 0.014 eV (0.6% of their mean size) from canonical CCSD(T) on average, and at most 0.04 eV (3%), and bound every complex a little too weakly.", "charges_and_bond_orders": "Charges, Wiberg's bond orders (both in intrinsic atomic orbitals) and frontier levels are ωB97M-V's in SMD. Atoms are numbered by their lines in that point's own structure, and angles are in degrees.", "free_energies": "A free energy adds to each method's energy the zero-point and thermal terms of a rigid rotor and harmonic oscillator, with Grimme's free-rotor entropy for soft modes, at 1 mol/L. Each state is the lowest arrangement that was found for it, with no symmetry number or entropy of conformers, so values are for one bond. Changes of conformer and of hydrogen bonds, the moves of protons away from an intermediate's centre or within the reactants' and products' complexes, and a metal's uptake of water are all taken to be fast.", "barriers_and_rates": "The barrier is the largest rise in free energy along the path, from the separate reactants, their complex, or any intermediate that is reached before that rise's top. B3LYP-D4, with estimated thermal terms, judges which minima off the path are so reached. But where such a minimum seemed deep enough to raise the barrier, and its way in lay within about 30 kJ/mol of that top, ωB97M-V at 25 °C settles it for all methods. Every method's barrier is along the path that is lowest by ωB97M-V, which needn't be its own lowest. Rates are Eyring's, with no tunnelling or recrossing. The continuum is that of pure water at 25 °C at every temperature, which is a rough stand-in for a hot or concentrated bath, and its own entropy is counted in the energy. Bringing molecules together costs a gas's entropy here, so a barrier from the separate reactants probably grows too fast with temperature, by roughly 15 kJ/mol in 100 K, and these rates give no reliable activation energy."}, "known_errors": "These calculations missed their check against measurements, in every method. On 31 measured rates of molecules in water, ωB97M-V's barriers are 13 kJ/mol (17%) off on average, which is over a hundredfold in rate. It orders 49 of 53 clearly different pairs of molecules' rates rightly, but its differences are about as far off as the measured ones are large. Against 19 etch rates of Si, Ge and their compounds, each taken as one site's barrier, it's 27 kJ/mol (30%) off, and orders only 16 of 21 clear pairs rightly, so it doesn't predict selectivities. Its 22 activation energies are 30 kJ/mol (51%) too low on average. No molecule tested an oxidation, fluoride's attack on Si, or any bond of Si or Ge but Si–O, and nothing tested HfO₂, ZrO₂, a low-k film or any III–V compound but AlN. For Si–Si and Si–H bonds, ωB97M-V's barriers are 4 kJ/mol (5%) off on average against five etch rates of silicon, in baths with no oxidant. In our own tests, three new searches in place of the one, with an earlier and less thorough way of following them up, moved 102 barriers by 4 kJ/mol (6%) on average, 13 of them by over 10, and by at most 26. Converging and vibrating the structures again in a triple-zeta basis on every atom moved 21 smaller cases' barriers by 1.2 kJ/mol (1.4%) on average, and by at most 4. The forces leave out the grid's response. Adding it, on a finer grid, moved 34 structures' free energies by 0.3 kJ/mol on average (0.4% of a typical barrier), and by at most 3.", "separate_reactants": {"about": "The zero of every level is the cluster alone at 1 mol/L, and the etchant together with its waters at 1 mol/L, each in the continuum. That leaves out the coming together of HF and H₃O⁺ from a dilute bath, whose free energy is +21 kJ/mol by ωB97M-V at 1 mol/L, from three waters round each.", "cluster": {"centre": "Si2", "centre's_charge": 1.35, "centre's_neighbours": [{"atoms": "Si2–H5", "group": "H, which leaves", "length_ang": 1.476, "bond_order": 0.89, "charge": -0.18}, {"atoms": "Si2–F1", "group": "F", "length_ang": 1.621, "bond_order": 0.63, "charge": -0.59, "hydrogen_bonds_accepted": 0, "angle_from_the_leaving_atom": 107}, {"atoms": "Si2–F3", "group": "F", "length_ang": 1.621, "bond_order": 0.63, "charge": -0.59, "hydrogen_bonds_accepted": 0, "angle_from_the_leaving_atom": 107}, {"atoms": "Si2–Si4", "group": "SiH₃", "length_ang": 2.346, "bond_order": 0.95, "charge": 0.35, "angle_from_the_leaving_atom": 119}], "highest_filled_eV": -10.514, "lowest_empty_eV": 1.002}, "etchant_with_its_waters": {"molecules": "HF + H₃O⁺ + 3 H₂O", "highest_filled_eV": -12.274, "imaginary_modes_counted_as_real_per_cm": ["30i"]}}, "mechanism": "associative: the centre takes a new group, and the bond breaks afterwards", "lowest_path_found": [{"point": "the reactants' complex", "molecules": "Si₂H₄F₂ + HF + H₃O⁺ + 3 H₂O", "free_energy_at_25_C_kJ_per_mol": {"ωB97M-V": 31.0, "PBE0-D3(BJ)": 35.0, "r²SCAN-D4": 32.0, "LC-ωPBE-D3(BJ)": 35.8, "CCSD(T)": 34.5, "ωB97M-V in C-PCM": 39.7}, "energy_without_thermal_terms_by_ωB97M-V_kJ_per_mol": -27.0, "centre": "Si2", "centre's_charge": 1.32, "centre's_neighbours": [{"atoms": "Si2–H5", "group": "H, which leaves", "length_ang": 1.471, "bond_order": 0.89, "charge": -0.17}, {"atoms": "Si2–F1", "group": "F", "length_ang": 1.628, "bond_order": 0.61, "charge": -0.59, "hydrogen_bonds_accepted": 0, "angle_from_the_leaving_atom": 105}, {"atoms": "Si2–F3", "group": "F", "length_ang": 1.635, "bond_order": 0.6, "charge": -0.57, "hydrogen_bonds_accepted": 1, "angle_from_the_leaving_atom": 108}, {"atoms": "Si2–Si4", "group": "SiH₃", "length_ang": 2.346, "bond_order": 0.95, "charge": 0.37, "angle_from_the_leaving_atom": 122}]}, {"point": "saddle 1", "what": "Between the two ends of its descents, Si2–F6 forms and H21 moves from F6 to O8.", "unstable_mode_per_cm": "91i", "that_mode_mostly_changes": ["Si2–F6"], "free_energy_at_25_C_kJ_per_mol": {"ωB97M-V": 33.9, "PBE0-D3(BJ)": 38.1, "r²SCAN-D4": 32.3, "LC-ωPBE-D3(BJ)": 38.1, "CCSD(T)": 43.2, "ωB97M-V in C-PCM": 49.6}, "energy_without_thermal_terms_by_ωB97M-V_kJ_per_mol": -25.3, "note": "By ωB97M-V, with the thermal terms, it lies under a neighbouring minimum, and so is no barrier from that side.", "centre": "Si2", "centre's_charge": 1.32, "centre's_neighbours": [{"atoms": "Si2–H5", "group": "H, which leaves", "length_ang": 1.469, "bond_order": 0.88, "charge": -0.19}, {"atoms": "Si2–F1", "group": "F", "length_ang": 1.638, "bond_order": 0.6, "charge": -0.58, "hydrogen_bonds_accepted": 1, "angle_from_the_leaving_atom": 111}, {"atoms": "Si2–F3", "group": "F", "length_ang": 1.654, "bond_order": 0.57, "charge": -0.62, "hydrogen_bonds_accepted": 0, "angle_from_the_leaving_atom": 100}, {"atoms": "Si2–Si4", "group": "SiH₃", "length_ang": 2.338, "bond_order": 0.95, "charge": 0.35, "angle_from_the_leaving_atom": 125}, {"atoms": "Si2–F6", "group": "F", "length_ang": 2.284, "bond_order": 0.17, "charge": -0.59, "hydrogen_bonds_accepted": 2, "angle_from_the_leaving_atom": 78}], "other_changing_bonds": [{"atoms": "F6–H21", "length_ang": 1.318, "bond_order": 0.27}, {"atoms": "O8–H21", "length_ang": 1.08, "bond_order": 0.56}]}, {"point": "intermediate 1", "what": "an adduct", "molecules": "Si₂H₄F₃⁻ + 2 H₃O⁺ + 2 H₂O", "free_energy_at_25_C_kJ_per_mol": {"ωB97M-V": 35.4, "PBE0-D3(BJ)": 43.2, "r²SCAN-D4": 41.2, "LC-ωPBE-D3(BJ)": 42.7, "CCSD(T)": 44.1, "ωB97M-V in C-PCM": 64.3}, "energy_without_thermal_terms_by_ωB97M-V_kJ_per_mol": -37.3, "centre": "Si2", "centre's_charge": 1.35, "centre's_neighbours": [{"atoms": "Si2–H5", "group": "H, which leaves", "length_ang": 1.477, "bond_order": 0.87, "charge": -0.21}, {"atoms": "Si2–F1", "group": "F", "length_ang": 1.708, "bond_order": 0.49, "charge": -0.66, "hydrogen_bonds_accepted": 0, "angle_from_the_leaving_atom": 93}, {"atoms": "Si2–F3", "group": "F", "length_ang": 1.678, "bond_order": 0.54, "charge": -0.57, "hydrogen_bonds_accepted": 1, "angle_from_the_leaving_atom": 114}, {"atoms": "Si2–Si4", "group": "SiH₃", "length_ang": 2.35, "bond_order": 0.93, "charge": 0.31, "angle_from_the_leaving_atom": 128}, {"atoms": "Si2–F6", "group": "F", "length_ang": 1.828, "bond_order": 0.38, "charge": -0.61, "hydrogen_bonds_accepted": 1, "angle_from_the_leaving_atom": 87}]}, {"point": "saddle 2", "what": "Between the two ends of its descents, Si2–H5 breaks and H22 moves from O10 to H5.", "unstable_mode_per_cm": "848i", "that_mode_mostly_changes": ["O10–H22", "H5–H22"], "free_energy_at_25_C_kJ_per_mol": {"ωB97M-V": 66.7, "PBE0-D3(BJ)": 65.0, "r²SCAN-D4": 49.6, "LC-ωPBE-D3(BJ)": 73.4, "CCSD(T)": 73.6, "ωB97M-V in C-PCM": 80.1}, "energy_without_thermal_terms_by_ωB97M-V_kJ_per_mol": 12.0, "centre": "Si2", "centre's_charge": 1.51, "centre's_neighbours": [{"atoms": "Si2–H5", "group": "H, which leaves", "length_ang": 1.701, "bond_order": 0.38, "charge": -0.27}, {"atoms": "Si2–F1", "group": "F", "length_ang": 1.643, "bond_order": 0.58, "charge": -0.58, "hydrogen_bonds_accepted": 1, "angle_from_the_leaving_atom": 86}, {"atoms": "Si2–F3", "group": "F", "length_ang": 1.689, "bond_order": 0.52, "charge": -0.6, "hydrogen_bonds_accepted": 1, "angle_from_the_leaving_atom": 178}, {"atoms": "Si2–Si4", "group": "SiH₃", "length_ang": 2.338, "bond_order": 0.91, "charge": 0.35, "angle_from_the_leaving_atom": 84}, {"atoms": "Si2–F6", "group": "F", "length_ang": 1.631, "bond_order": 0.6, "charge": -0.59, "hydrogen_bonds_accepted": 0, "angle_from_the_leaving_atom": 87}], "other_changing_bonds": [{"atoms": "H5–H22", "length_ang": 0.994, "bond_order": 0.39}, {"atoms": "O10–H22", "length_ang": 1.244, "bond_order": 0.41}]}, {"point": "the products' complex", "molecules": "Si₂H₃F₃ + H₃O⁺ + H₂ + 3 H₂O", "free_energy_at_25_C_kJ_per_mol": {"ωB97M-V": -81.9, "PBE0-D3(BJ)": -63.6, "r²SCAN-D4": -78.0, "LC-ωPBE-D3(BJ)": -69.9, "CCSD(T)": -85.2, "ωB97M-V in C-PCM": -82.6}, "energy_without_thermal_terms_by_ωB97M-V_kJ_per_mol": -115.3, "centre": "Si2", "centre's_charge": 1.66, "centre's_neighbours": [{"atoms": "Si2–H5", "group": "H₂, which leaves", "length_ang": 3.52, "bond_order": 0, "charge": -0.01}, {"atoms": "Si2–F1", "group": "F", "length_ang": 1.61, "bond_order": 0.64, "charge": -0.58, "hydrogen_bonds_accepted": 0}, {"atoms": "Si2–F3", "group": "F", "length_ang": 1.605, "bond_order": 0.64, "charge": -0.57, "hydrogen_bonds_accepted": 0}, {"atoms": "Si2–Si4", "group": "SiH₃", "length_ang": 2.333, "bond_order": 0.93, "charge": 0.37}, {"atoms": "Si2–F6", "group": "F", "length_ang": 1.605, "bond_order": 0.64, "charge": -0.57, "hydrogen_bonds_accepted": 0}]}], "barrier": {"at_25_C_kJ_per_mol": {"ωB97M-V": 66.7, "PBE0-D3(BJ)": 65.0, "r²SCAN-D4": 49.6, "LC-ωPBE-D3(BJ)": 73.4, "CCSD(T)": 73.6, "ωB97M-V in C-PCM": 80.1}, "range_over_the_methods_kJ_per_mol": 30.5, "that_range_as_percent_of_ωB97M-V's_barrier": 46, "by_ωB97M-V_it_runs": "from the separate reactants to saddle 2", "its_parts_by_ωB97M-V_kJ_per_mol": {"energy_in_a_vacuum": 11.6, "the_continuum": 0.4, "zero_point_energy": 4.1, "thermal_enthalpy": 1.7, "minus_T_times_entropy": 48.8}, "the_same_rise_by_the_structures'_B3LYP-D4_kJ_per_mol": 80.2}, "rates": [{"celsius": 25, "barrier_by_ωB97M-V_kJ_per_mol": 66.7, "log10_of_the_rate_per_second_with_1_mol_per_L_of_etchant_with_its_parts_together": {"ωB97M-V": 1.1, "PBE0-D3(BJ)": 1.4, "r²SCAN-D4": 4.1, "LC-ωPBE-D3(BJ)": -0.1, "CCSD(T)": -0.1, "ωB97M-V in C-PCM": -1.2}}, {"celsius": 80, "barrier_by_ωB97M-V_kJ_per_mol": 76.5, "log10_of_the_rate_per_second_with_1_mol_per_L_of_etchant_with_its_parts_together": {"ωB97M-V": 1.6, "PBE0-D3(BJ)": 1.8, "r²SCAN-D4": 4.1, "LC-ωPBE-D3(BJ)": 0.6, "CCSD(T)": 0.5, "ωB97M-V in C-PCM": -0.4}}], "net_reaction": {"about": "That bond's reaction with the neutral reagent, between separate molecules in the continuum with no explicit water, each at 1 mol/L but for water, which is pure. Against eight measured equilibria, ωB97M-V's net reactions are 28 kJ/mol (109%) too favourable for the four in which HF replaces a borate's OH, and 6 (47%) off on average for the rest. Against the NBS tables (Wagman et al., J. Phys. Chem. Ref. Data 11, Suppl. 2, 1982), ωB97M-V in SMD hydrates a lone HF 14 kJ/mol (43%) too weakly, and a water 4 kJ/mol (16%) too strongly, which by itself makes the side with HF too high.", "smiles": "F + F[SiH](F)[SiH3] >> F[Si](F)(F)[SiH3] + [H][H]", "free_energy_at_25_C_kJ_per_mol": {"ωB97M-V": -122.0, "PBE0-D3(BJ)": -112.6, "r²SCAN-D4": -129.6, "LC-ωPBE-D3(BJ)": -115.4, "CCSD(T)": -121.9, "ωB97M-V in C-PCM": -126.8}, "energy_without_thermal_terms_by_ωB97M-V_kJ_per_mol": -117.6}, "starts_in_the_search": 9695, "series": ["Si–H, with F or SiH₃ on the centre, in which what changes is the number of SiH₃ groups on the centre", "Si(SiH₃)–H, with H or F on the centre, in which what changes is the number of F groups on the centre", "Si(SiH₃)F₂–H with each etchant"], "structures_ang": {"the separate cluster": ["F 0.744 1.172 1.769", "Si -0.167 1.025 0.436", "F 0.447 2.118 -0.592", "Si 0.087 -1.126 -0.465", "H -1.520 1.492 0.795", "H -0.664 -1.192 -1.743", "H 1.530 -1.375 -0.700", "H -0.457 -2.113 0.500"], "the reactants' complex": ["F -1.195 -3.343 1.629", "Si -0.950 -2.169 0.528", "F -0.140 -1.053 1.407", "Si -3.045 -1.352 -0.142", "H -0.003 -2.747 -0.438", "F -0.468 -0.279 -1.406", "O 2.296 0.204 0.908", "O -0.752 1.947 -0.628", "O 1.478 2.662 0.795", "O 2.228 -0.488 -1.482", "H -4.100 -2.002 0.677", "H -3.090 0.115 0.065", "H -3.256 -1.682 -1.572", "H 1.254 -0.511 -1.622", "H 2.031 1.188 0.903", "H -0.592 0.717 -1.049", "H 1.540 -0.277 1.306", "H 0.029 2.244 -0.094", "H -1.517 1.983 -0.030", "H 2.076 3.271 0.327", "H 1.306 3.078 1.657", "H 2.540 -1.395 -1.629", "H 2.329 -0.112 -0.110"], "saddle 1": ["F -0.174 -1.013 1.357", "Si 1.356 -0.529 1.690", "F 1.579 -1.432 3.057", "Si 1.530 1.676 2.446", "H 2.314 -1.178 0.785", "F 1.081 0.672 -0.233", "O 1.098 -1.020 -2.218", "O -1.042 1.701 -0.646", "O -2.349 -0.519 -0.345", "O -1.232 -1.721 -2.401", "H 0.307 2.430 2.071", "H 2.713 2.316 1.818", "H 1.690 1.728 3.923", "H -1.739 -1.287 -1.644", "H -0.159 -1.408 -2.326", "H 1.160 -0.370 -1.464", "H 1.661 -1.773 -1.974", "H -1.689 0.928 -0.527", "H -1.240 2.361 0.043", "H -3.302 -0.596 -0.172", "H -0.066 1.283 -0.449", "H -1.890 -0.870 0.441", "H -1.604 -1.380 -3.234"], "intermediate 1": ["F 2.037 2.415 -2.295", "Si 0.551 1.786 -1.734", "F 1.161 1.713 -0.172", "Si 0.655 -0.178 -3.022", "H -0.179 3.034 -2.035", "F -1.017 1.140 -1.051", "O 0.426 -2.177 0.694", "O -1.747 -0.696 0.493", "O -1.292 0.430 2.837", "O 1.098 0.051 1.865", "H 1.851 -0.254 -3.904", "H 0.673 -1.370 -2.129", "H -0.556 -0.293 -3.881", "H -1.458 0.036 -0.155", "H 0.423 -3.002 1.210", "H 0.873 -2.382 -0.146", "H 0.963 -0.863 1.442", "H -1.000 -1.375 0.504", "H -1.735 -0.277 1.409", "H -1.531 -0.042 3.653", "H -1.586 1.349 2.962", "H 0.227 0.259 2.344", "H 1.165 0.696 1.110"], "saddle 2": ["F -1.355 -0.134 -0.520", "Si 0.041 -0.211 -1.382", "F 0.056 -1.900 -1.330", "Si 0.096 0.067 -3.703", "H 0.006 1.489 -1.366", "F 1.367 -0.101 -0.439", "O 0.730 1.013 2.541", "O -1.014 -0.875 2.197", "O 0.145 -2.898 1.294", "O 0.147 2.693 0.514", "H -1.116 0.839 -4.082", "H 1.297 0.884 -4.017", "H 0.140 -1.205 -4.467", "H 0.700 1.425 3.421", "H 0.360 2.099 1.292", "H -1.526 -0.547 1.429", "H 1.642 0.693 2.435", "H -0.524 -1.756 1.863", "H -0.308 -0.161 2.384", "H 0.146 -2.754 0.326", "H -0.354 -3.719 1.439", "H 0.063 1.997 -0.512", "H -0.739 3.062 0.681"], "the products' complex": ["F 1.984 -0.846 2.317", "Si 1.051 0.185 1.506", "F 1.622 0.092 0.009", "Si 1.090 2.308 2.471", "H 0.579 -2.735 -0.402", "F -0.377 -0.547 1.500", "O 0.920 -0.771 -2.758", "O -0.700 1.886 -0.105", "O -2.338 -1.840 -0.327", "O -1.333 0.009 -1.801", "H -0.288 2.650 2.888", "H 1.990 2.253 3.648", "H 1.608 3.263 1.467", "H -1.736 -0.751 -1.240", "H 0.902 -1.669 -3.126", "H -0.317 2.647 -0.572", "H 1.523 -0.821 -1.997", "H -1.106 0.764 -1.159", "H -1.499 2.234 0.326", "H -1.752 -1.899 0.446", "H -2.313 -2.722 -0.733", "H -0.450 -0.328 -2.198", "H 0.937 -3.361 -0.161"]}, "run_times": ["search by a learned potential (OrbMol-v2) plus a model of solvation, 2 runs (15 to 23 atoms): 392 to 1,004 s each on 16 vCPUs (AMD EPYC).", "convergence of saddles, with the descents to their ends, by B3LYP-D4 in C-PCM water, in PySCF, 2 runs (23 atoms): 594 to 756 s each on 8 vCPUs (AMD EPYC, Intel Xeon).", "relaxation of the lowest candidates by B3LYP-D4 in C-PCM water, in PySCF, 3 runs (23 atoms): 373 to 455 s each on 8 vCPUs (AMD EPYC, Intel Xeon).", "vibrations by B3LYP-D4 in C-PCM water, in PySCF, 5 runs (23 atoms): 524 to 666 s each on 16 vCPUs (AMD EPYC, Intel Xeon).", "search by a learned potential (OrbMol-v2) plus a model of solvation, 4 runs (2 to 8 atoms): 11 to 22 s each on 4 vCPUs (AMD EPYC).", "relaxation of the lowest candidates by B3LYP-D4 in C-PCM water, in PySCF, 5 runs (2 to 15 atoms): 12 to 165 s each on 4 vCPUs (AMD EPYC, Intel Xeon).", "vibrations by B3LYP-D4 in C-PCM water, in PySCF, 5 runs (2 to 15 atoms): 4 to 311 s each on 4 vCPUs (AMD EPYC, Intel Xeon).", "def2-TZVPD single points in PySCF, in four functionals in SMD water, and in ωB97M-V also in C-PCM and a vacuum, 10 runs (2 to 23 atoms): 5 to 611 s each on 4 vCPUs (AMD EPYC, Intel Xeon)."]}